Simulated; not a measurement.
{"series": "Core levels after adsorption of MoCl5 on Ru(0001)", "what_changes": "how the surface is ended", "about": "These values are gathered from the members' own records, and the series may have further members that aren't given here. A pair of members is compared in the methods that have both. The methods disagree on it if two put it in opposite orders, each by more than any stated margin, and it's otherwise too close to tell if one is within that margin. Signs are counted likewise. A percentage is null where the mean size is within the margin. Agreement between methods doesn't show that they're right.", "quantities": [{"quantity": "Mo 3d5/2 binding energy from the Fermi level, in eV", "methods_and_checks": ["Plane-wave PAW DFT in VASP 6.6.1, as the difference of total energies with and without a core hole, corrected on a surface for the hole's periodic images. Each functional takes the same structure, which r²SCAN+rVV10 in our DFT code relaxed, mostly from a learned potential's proposal. Each element's binding energies are tied to one measured line, so the functionals' agreement on their size shows little, and it's their changes between members that test them. The runs have a frozen core, and on our test molecules r²SCAN's 2p shifts of Al, Si, P and S were on average 6 to 7% larger than all-electron PySCF's, by up to 0.6 eV, and some metals' were off by as large a share or more. A small shift whose initial- and final-state parts nearly cancel can be off by a larger one. A member with unlike atoms of an element gives the sort that its note names. Unless the quantity names an element, that atom can be of another element from one member to the next, as the one that binds comes first. Outside metals each face has its own zero, its vacuum level, so a change of binding energy between faces includes that of their potentials, and spectra wouldn't show it as it stands. Members can differ in their site and coverage, and their own records have the known errors."], "members": [{"member": "bare Ru(0001)", "note": "3d5/2 of Mo in MoCl5, bonded to 5 Cl, and to 3 Ru of the surface; its own record has a doubt; its sort is unchecked against measurements", "r²SCAN": 228.5, "RPBE": 228.34, "PBEsol": 228.33}, {"member": "Ru(0001), with a quarter layer of O in hcp hollows (2×2)", "note": "3d5/2 of Mo in MoCl5, bonded to 5 Cl, and to O of the surface; its own record has a doubt; its sort is unchecked against measurements", "r²SCAN": 228.67, "RPBE": 228.63, "PBEsol": 228.64}], "agreement": {"margin": 0.1, "all methods": {"on_each_member's_sign": {"agree": 2, "disagree": 0}, "on_each_pair's_order": {"agree": 1, "disagree": 0}}, "RPBE against r²SCAN": {"on_each_member's_sign": {"agree": 2, "disagree": 0}, "on_each_pair's_order": {"agree": 1, "disagree": 0}, "mean_difference": -0.1, "mean_absolute_difference_as_percent_of_the_mean_size": 0.0, "mean_absolute_difference_in_changes_between_members_as_percent_of_their_mean_size": 70.6}, "PBEsol against r²SCAN": {"on_each_member's_sign": {"agree": 2, "disagree": 0}, "on_each_pair's_order": {"agree": 1, "disagree": 0}, "mean_difference": -0.1, "mean_absolute_difference_as_percent_of_the_mean_size": 0.0, "mean_absolute_difference_in_changes_between_members_as_percent_of_their_mean_size": 82.4}}}, {"quantity": "Cl 2p3/2 binding energy from the Fermi level, in eV", "methods_and_checks": ["Plane-wave PAW DFT in VASP 6.6.1, as the difference of total energies with and without a core hole, corrected on a surface for the hole's periodic images. Each functional takes the same structure, which r²SCAN+rVV10 in our DFT code relaxed, mostly from a learned potential's proposal. Each element's binding energies are tied to one measured line, so the functionals' agreement on their size shows little, and it's their changes between members that test them. The runs have a frozen core, and on our test molecules r²SCAN's 2p shifts of Al, Si, P and S were on average 6 to 7% larger than all-electron PySCF's, by up to 0.6 eV, and some metals' were off by as large a share or more. A small shift whose initial- and final-state parts nearly cancel can be off by a larger one. A member with unlike atoms of an element gives the sort that its note names. Unless the quantity names an element, that atom can be of another element from one member to the next, as the one that binds comes first. Outside metals each face has its own zero, its vacuum level, so a change of binding energy between faces includes that of their potentials, and spectra wouldn't show it as it stands. Members can differ in their site and coverage, and their own records have the known errors."], "members": [{"member": "bare Ru(0001)", "note": "2p3/2 of Cl in MoCl5, bonded to Mo, and to 2 Ru of the surface; its sort is unchecked against measurements", "r²SCAN": 198.81, "RPBE": 198.87, "PBEsol": 198.94}, {"member": "Ru(0001), with a quarter layer of O in hcp hollows (2×2)", "note": "2p3/2 of Cl in MoCl5, bonded to Mo, and to 2 Ru of the surface; its sort is unchecked against measurements", "r²SCAN": 198.64, "RPBE": 198.77, "PBEsol": 198.88}], "agreement": {"margin": 0.1, "all methods": {"on_each_member's_sign": {"agree": 2, "disagree": 0}, "on_each_pair's_order": {"agree": 0, "disagree": 0, "too_close_to_tell": 1}}, "RPBE against r²SCAN": {"on_each_member's_sign": {"agree": 2, "disagree": 0}, "on_each_pair's_order": {"agree": 0, "disagree": 0, "too_close_to_tell": 1}, "mean_difference": 0.095, "mean_absolute_difference_as_percent_of_the_mean_size": 0.0, "mean_absolute_difference_in_changes_between_members_as_percent_of_their_mean_size": 41.2}, "PBEsol against r²SCAN": {"on_each_member's_sign": {"agree": 2, "disagree": 0}, "on_each_pair's_order": {"agree": 0, "disagree": 0, "too_close_to_tell": 1}, "mean_difference": 0.185, "mean_absolute_difference_as_percent_of_the_mean_size": 0.1, "mean_absolute_difference_in_changes_between_members_as_percent_of_their_mean_size": 64.7}}}, {"quantity": "shift from the substrate's own line, of a surface atom that the species has changed, in eV", "methods_and_checks": ["Plane-wave PAW DFT in VASP 6.6.1, as the difference of total energies with and without a core hole, corrected on a surface for the hole's periodic images. Each functional takes the same structure, which r²SCAN+rVV10 in our DFT code relaxed, mostly from a learned potential's proposal. Each element's binding energies are tied to one measured line, so the functionals' agreement on their size shows little, and it's their changes between members that test them. The runs have a frozen core, and on our test molecules r²SCAN's 2p shifts of Al, Si, P and S were on average 6 to 7% larger than all-electron PySCF's, by up to 0.6 eV, and some metals' were off by as large a share or more. A small shift whose initial- and final-state parts nearly cancel can be off by a larger one. A member with unlike atoms of an element gives the sort that its note names. Unless the quantity names an element, that atom can be of another element from one member to the next, as the one that binds comes first. Outside metals each face has its own zero, its vacuum level, so a change of binding energy between faces includes that of their potentials, and spectra wouldn't show it as it stands. Members can differ in their site and coverage, and their own records have the known errors."], "members": [{"member": "bare Ru(0001)", "note": "3d5/2 of surface Ru bonded to 9 Ru, and to Cl and Mo of the species; its sort is unchecked against measurements", "r²SCAN": -0.22, "RPBE": -0.2, "PBEsol": -0.17}, {"member": "Ru(0001), with a quarter layer of O in hcp hollows (2×2)", "note": "3d5/2 of surface Ru bonded to 9 Ru, and to Cl of the species; its sort is unchecked against measurements", "r²SCAN": -0.32, "RPBE": -0.29, "PBEsol": -0.27}], "agreement": {"margin": 0.1, "all methods": {"on_each_member's_sign": {"agree": 2, "disagree": 0}, "on_each_pair's_order": {"agree": 0, "disagree": 0, "too_close_to_tell": 1}}, "RPBE against r²SCAN": {"on_each_member's_sign": {"agree": 2, "disagree": 0}, "on_each_pair's_order": {"agree": 0, "disagree": 0, "too_close_to_tell": 1}, "mean_difference": 0.025, "mean_absolute_difference_as_percent_of_the_mean_size": 9.3, "mean_absolute_difference_in_changes_between_members_as_percent_of_their_mean_size": null}, "PBEsol against r²SCAN": {"on_each_member's_sign": {"agree": 2, "disagree": 0}, "on_each_pair's_order": {"agree": 0, "disagree": 0, "too_close_to_tell": 1}, "mean_difference": 0.05, "mean_absolute_difference_as_percent_of_the_mean_size": 18.5, "mean_absolute_difference_in_changes_between_members_as_percent_of_their_mean_size": null}}}]}